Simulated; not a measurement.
{"series": "Ti on B's site in different crystals", "what_changes": "the host, in order of its band gap", "about": "These values are gathered from the members' own records, and the series may have further members that aren't given here. A pair of members is compared in the methods that have both. The methods disagree on it if two put it in opposite orders, each by more than any stated margin, and it's otherwise too close to tell if one is within that margin. Signs are counted likewise. A percentage is null where the mean size is within the margin. Agreement between methods doesn't show that they're right.", "quantities": [{"quantity": "the donor level, at which it stops being positive, in eV below the conduction-band bottom", "methods_and_checks": ["Each member is one guest atom in a supercell at one k-point, corrected for the cell's size, and usually by a larger cell in r²SCAN, which in narrow gaps has four. With VASP its structures were searched for in PBEsol and relaxed in r²SCAN, with rVV10 where that is named. The hybrids HSE06 and DD-RSH-CAM, in our DFT code, start mainly from those and from each other's, and r²SCAN's levels are set against HSE06's band edges, so the three aren't independent. Spin–orbit coupling is left out. Where an element has several sites, members may be on different ones. A value that isn't settled is left out, and the members' own records have further doubts. On 104 measured levels r²SCAN was 14% of the gap off on average, which passed our mark. It missed on 3d metals on a site and in Ge. On 105 measured levels HSE06 was 13% of the gap off on average, which passed our mark. It missed on 3d metals on a site, on interstitials and in Ge. On 98 measured levels DD-RSH-CAM was 16% of the gap off on average, which passed our mark. It missed on 3d metals on a site, on interstitials, in Ge, on single acceptors, on interstitial hydrogen and on 3d metals. The tests of the method as it's run here weren't blind: the calculation, and our rules for which values count, were refined after results on those cases had been seen, though nothing was fitted to them. In earlier blind tests against measurement, all three passed our mark on hydrogen and missed it on single donors, and r²SCAN passed it on 3d metals and missed it on single acceptors. A level in the gap is never negative, so the tally of signs says nothing here."], "members": [{"member": "BAs (F-43m)", "r²SCAN": 1.11, "HSE06": 1.23, "DD-RSH-CAM": 1.2}, {"member": "BP (F-43m)", "note": "It rests on a trapped carrier's orbital in r²SCAN. It was also given starting structures that our other runs suggested, which other members may have lacked.", "r²SCAN": 0.68, "HSE06": 0.78, "DD-RSH-CAM": 0.77}, {"member": "Al7BN8 (Cm)", "r²SCAN": 1.65, "HSE06": 1.97, "DD-RSH-CAM": 2.49}, {"member": "BN (P6_3/mmc)", "r²SCAN+rVV10": 2.25, "HSE06": 2.41, "DD-RSH-CAM": 3.15}, {"member": "BN (F-43m)", "r²SCAN": 2.14, "HSE06": 2.54, "DD-RSH-CAM": 2.93}], "agreement": {"margin": 0.05, "all methods": {"on_each_member's_sign": {"agree": 5, "disagree": 0}, "on_each_pair's_order": {"agree": 9, "disagree": 1}}, "DD-RSH-CAM against HSE06": {"on_each_member's_sign": {"agree": 5, "disagree": 0}, "on_each_pair's_order": {"agree": 9, "disagree": 1}, "mean_difference": 0.322, "mean_absolute_difference_as_percent_of_the_mean_size": 18.9, "mean_absolute_difference_in_changes_between_members_as_percent_of_their_mean_size": 44.0}, "r²SCAN against HSE06": {"on_each_member's_sign": {"agree": 4, "disagree": 0}, "on_each_pair's_order": {"agree": 6, "disagree": 0}, "mean_difference": -0.235, "mean_absolute_difference_as_percent_of_the_mean_size": 14.4, "mean_absolute_difference_in_changes_between_members_as_percent_of_their_mean_size": 18.3}}}, {"quantity": "the acceptor level, at which it turns negative, in eV above the valence-band top", "methods_and_checks": ["Each member is one guest atom in a supercell at one k-point, corrected for the cell's size, and usually by a larger cell in r²SCAN, which in narrow gaps has four. With VASP its structures were searched for in PBEsol and relaxed in r²SCAN, with rVV10 where that is named. The hybrids HSE06 and DD-RSH-CAM, in our DFT code, start mainly from those and from each other's, and r²SCAN's levels are set against HSE06's band edges, so the three aren't independent. Spin–orbit coupling is left out. Where an element has several sites, members may be on different ones. A value that isn't settled is left out, and the members' own records have further doubts. On 104 measured levels r²SCAN was 14% of the gap off on average, which passed our mark. It missed on 3d metals on a site and in Ge. On 105 measured levels HSE06 was 13% of the gap off on average, which passed our mark. It missed on 3d metals on a site, on interstitials and in Ge. On 98 measured levels DD-RSH-CAM was 16% of the gap off on average, which passed our mark. It missed on 3d metals on a site, on interstitials, in Ge, on single acceptors, on interstitial hydrogen and on 3d metals. The tests of the method as it's run here weren't blind: the calculation, and our rules for which values count, were refined after results on those cases had been seen, though nothing was fitted to them. In earlier blind tests against measurement, all three passed our mark on hydrogen and missed it on single donors, and r²SCAN passed it on 3d metals and missed it on single acceptors. A level in the gap is never negative, so the tally of signs says nothing here."], "members": [{"member": "BAs (F-43m)", "r²SCAN": 1.33, "HSE06": 1.33, "DD-RSH-CAM": 1.32}, {"member": "BP (F-43m)", "note": "It isn't settled in r²SCAN. It was also given starting structures that our other runs suggested, which other members may have lacked.", "HSE06": 1.71, "DD-RSH-CAM": 1.71}, {"member": "Al7BN8 (Cm)", "r²SCAN": 4.43, "HSE06": 4.29, "DD-RSH-CAM": 4.8}, {"member": "BN (P6_3/mmc)", "r²SCAN+rVV10": 4.37, "HSE06": 4.52, "DD-RSH-CAM": 5.41}, {"member": "BN (F-43m)", "r²SCAN": 5.56, "HSE06": 5.43, "DD-RSH-CAM": 5.85}], "agreement": {"margin": 0.05, "all methods": {"on_each_member's_sign": {"agree": 5, "disagree": 0}, "on_each_pair's_order": {"agree": 10, "disagree": 0}}, "DD-RSH-CAM against HSE06": {"on_each_member's_sign": {"agree": 5, "disagree": 0}, "on_each_pair's_order": {"agree": 10, "disagree": 0}, "mean_difference": 0.362, "mean_absolute_difference_as_percent_of_the_mean_size": 10.6, "mean_absolute_difference_in_changes_between_members_as_percent_of_their_mean_size": 21.0}, "r²SCAN against HSE06": {"on_each_member's_sign": {"agree": 3, "disagree": 0}, "on_each_pair's_order": {"agree": 3, "disagree": 0}, "mean_difference": 0.09, "mean_absolute_difference_as_percent_of_the_mean_size": 2.4, "mean_absolute_difference_in_changes_between_members_as_percent_of_their_mean_size": 3.4}}}, {"quantity": "formation energy from the elements at 0 K, with the Fermi level in mid-gap, in eV", "methods_and_checks": ["The guest comes from its element at 0 K, and any atom that it replaces returns to its own, so no compound limits their chemical potentials. The Fermi level is in the middle of HSE06's gap, and each method has its own lowest charge there. The elements have r²SCAN's structures and magnetic orders in each method, but for weak moments and moves worth under 0.05 eV, and any change that r²SCAN found in a larger supercell is added in each. Unless it's noted otherwise, the r²SCAN and rev-vdW-DF2 values are VASP's, shifted by our DFT code's difference from it on single points in r²SCAN. The HSE06 value comes from the same code and supercells as its levels, with no dispersion forces. The rev-vdW-DF2 value comes from single points in VASP on r²SCAN's structures and spins, at each charge within 0.5 eV of the lowest in r²SCAN. HSE06's and rev-vdW-DF2's formation energies haven't been checked against measurements."], "members": [{"member": "BAs (F-43m)", "note": "HSE06's value rests on elemental Ti, and a hybrid is poorly suited to a metal with partly filled d bands.", "r²SCAN": 2.81, "HSE06": 2.8, "rev-vdW-DF2": 2.61}, {"member": "BP (F-43m)", "note": "HSE06's value rests on elemental Ti, and a hybrid is poorly suited to a metal with partly filled d bands. It was also given starting structures that our other runs suggested, which other members may have lacked.", "r²SCAN": 3.72, "HSE06": 3.76, "rev-vdW-DF2": 3.75}, {"member": "Al7BN8 (Cm)", "note": "HSE06's value rests on elemental Ti, and a hybrid is poorly suited to a metal with partly filled d bands.", "r²SCAN": -2.58, "HSE06": -2.57, "rev-vdW-DF2": -2.03}, {"member": "BN (P6_3/mmc)", "note": "HSE06's value rests on elemental Ti, and a hybrid is poorly suited to a metal with partly filled d bands.", "r²SCAN+rVV10": 2.99, "HSE06": 3.07, "rev-vdW-DF2": 3.19}, {"member": "BN (F-43m)", "note": "HSE06's value rests on elemental Ti, and a hybrid is poorly suited to a metal with partly filled d bands. The shift of VASP's values is 0.26 eV downwards.", "r²SCAN": 5.51, "HSE06": 5.53, "rev-vdW-DF2": 5.77}], "agreement": {"margin": 0.1, "all methods": {"on_each_member's_sign": {"agree": 5, "disagree": 0}, "on_each_pair's_order": {"agree": 10, "disagree": 0}}, "rev-vdW-DF2 against HSE06": {"on_each_member's_sign": {"agree": 5, "disagree": 0}, "on_each_pair's_order": {"agree": 10, "disagree": 0}, "mean_difference": 0.14, "mean_absolute_difference_as_percent_of_the_mean_size": 6.2, "mean_absolute_difference_in_changes_between_members_as_percent_of_their_mean_size": 10.0}, "r²SCAN against HSE06": {"on_each_member's_sign": {"agree": 4, "disagree": 0}, "on_each_pair's_order": {"agree": 6, "disagree": 0}, "mean_difference": -0.015, "mean_absolute_difference_as_percent_of_the_mean_size": 0.5, "mean_absolute_difference_in_changes_between_members_as_percent_of_their_mean_size": 0.6}}}]}